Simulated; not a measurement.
{"formula": "Sr3Co2Ni4P6", "space_group": "Immm", "property": "Bader charges", "method": {"name": "r²SCAN, with Bader's analysis of the density", "program": "our DFT code", "known_error": "In our tests on over 100 crystals, our DFT code's and VASP's mean charges of an element differed by 0.01 e in the median, and by about 0.3 e at most, in perchlorates, where our DFT code's match a calculation with all the electrons."}, "notes": ["A Bader charge is not an oxidation state: in a salt it's usually smaller, and in an alloy it also counts how the atoms share the space.", "Our own script averages the atoms' charges, and gives any maximum of the density on a bond between two like atoms of a non-metal or metalloid to those atoms.", "Electrons between the atoms, as in an electride, count as an atom's unless the density has a maximum there.", "The remaining notes are on the crystal's structure and ground state.", "r²SCAN puts the magnetic metals Cr, Fe and Co too low in energy beside many of their compounds, so one that has been made can seem unstable, most of all where that element is among its competing phases.", "r²SCAN can give a metal moments that are too large, or that the real one lacks, and can choose the wrong order."], "values": {"mean_charges_e": {"Sr": 1.42, "Co": 0.2, "Ni": 0.09, "P": -0.84}, "mean_basin_volumes_Å3": {"Sr": 18.0, "Co": 11.9, "Ni": 12.1, "P": 20.8}}, "structure": {"cell": {"a": 3.836, "b": 11.365, "c": 11.509}, "sites": [["Sr", "2a", 0, 0, 0], ["Sr", "4i", 0, 0, 0.3321], ["Co", "4h", 0, 0.2486, 0.5], ["Ni", "8l", 0, 0.2507, 0.1661], ["P", "4g", 0, 0.3509, 0], ["P", "8l", 0, 0.3491, 0.3358]], "relaxed_in": "r²SCAN", "starting_structure": "a calculated one, made by putting other elements into a structure from the Materials Project or the Crystallography Open Database and relaxing it with the learned potential PET-OMat"}, "ground_state": {"method": "r²SCAN", "program": "our DFT code", "energy_above_hull_meV_per_atom": 10, "magnetic_order": "antiferromagnetic"}, "run_times": {"this_property": ["Our DFT code, r²SCAN single point with Bader charges (30 atoms, 270 k-points, spin-polarised): 3.6 min on 16 vCPUs (AMD EPYC)."]}}